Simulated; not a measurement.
{"formula": "MnCu2Au6", "space_group": "C2/m", "property": "Bader charges", "method": {"name": "r²SCAN, with Bader's analysis of the density", "program": "our DFT code", "known_error": "In our tests on over 100 crystals, our DFT code's and VASP's mean charges of an element differed by 0.01 e in the median, and by about 0.3 e at most, in perchlorates, where our DFT code's match a calculation with all the electrons."}, "notes": ["Sites are numbered by element in the order of the structure's list, and are given only where an element's atoms differ by 0.05 e or more.", "A Bader charge is not an oxidation state: in a salt it's usually smaller, and in an alloy it also counts how the atoms share the space.", "Our own script averages the atoms' charges, and gives any maximum of the density on a bond between two like atoms of a non-metal or metalloid to those atoms.", "Electrons between the atoms, as in an electride, count as an atom's unless the density has a maximum there.", "The values leave out spin–orbit coupling.", "The remaining notes are on the crystal's structure and ground state.", "r²SCAN can give a metal moments that are too large, or that the real one lacks, and can choose the wrong order."], "structure": {"cell": {"a": 8.735, "b": 4.069, "c": 8.423, "beta": 105.18}, "sites": [["Mn", "2a", 0, 0, 0], ["Cu", "4i", 0.3284, 0, 0.7731], ["Au", "4i", 0.0012, 0, 0.3186], ["Au", "4i", 0.3327, 0, 0.4423], ["Au", "4i", 0.3373, 0, 0.1002]], "relaxed_in": "r²SCAN", "starting_structure": "a calculated one from the Alexandria database"}, "values": {"mean_charges_e": {"Mn": 1.04, "Cu": 0.34, "Au": -0.29}, "charges_of_unlike_sites_e": {"Au1": -0.27, "Au2": -0.13, "Au3": -0.46}, "mean_basin_volumes_Å3": {"Mn": 10.8, "Cu": 11.7, "Au": 18.4}}, "ground_state": {"method": "r²SCAN", "program": "our DFT code", "energy_above_hull_meV_per_atom": 37, "magnetic_order": "antiferromagnetic"}, "run_times": {"this_property": ["Our DFT code, r²SCAN single point with Bader charges (18 atoms, 288 k-points, spin-polarised): 63 s on 16 vCPUs (AMD EPYC)."]}}